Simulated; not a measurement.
{"formula": "CaMg3Ge2", "space_group": "C2/m", "property": "orbital make-up of the electronic states", "method": {"name": "r²SCAN, with Löwdin's projections of the states", "program": "our DFT code", "known_error": "In our tests on 61 crystals, our DFT code and VASP agreed within 0.05 eV on a centre and 1 point on a share nine times in ten, but another choice of orbitals often changes a share by 10 to 60% of itself, and typically moves a centre by 0.1 eV, or by 0.3 for an early metal's d and 0.7 for a metal's p."}, "notes": ["Our DFT code projects the states on free atoms' orbitals, made orthogonal by Löwdin's method, and our own script averages over energy, so counts and shares are approximate.", "A shell's centre is the mean energy of the middle 80% of its filled states, over all its element's atoms, and its marks are the means around their 10% and 90% points. Its count includes its share of the bonds, so a formally empty shell has one too.", "Energies are from the Fermi level, and states are counted down to −17 eV. A shell may have gaps between its marks, so its centre is a mean and needn't be a level. Weight in a distant band can pull a mark far out, and the centre too.", "Densities of states are of both spins, and are converged to about 5%, except beside narrow peaks and in dips. Those at the Fermi level are averaged over about 0.1 eV, so beside a steep edge they take in its tail.", "The empty d shell of Ca is projected on for the shares, and not for the counts.", "The d shell of Ca is wide enough to take in part of the neighbours' states, so its weight at the Fermi level can be too high."], "caution": "Some of these results are doubtful; see the notes after them.", "structure": {"cell": {"a": 17.055, "b": 4.33, "c": 8.373, "beta": 119.51}, "sites": [["Ca", "4i", 0.1375, 0, 0.1993], ["Mg", "4i", 0.043, 0, 0.7085], ["Mg", "4i", 0.3195, 0, 0.0888], ["Mg", "4i", 0.3925, 0, 0.4897], ["Ge", "4i", 0.2093, 0, 0.7181], ["Ge", "4i", 0.4931, 0, 0.1469]], "relaxed_in": "r²SCAN", "starting_structure": "a calculated one from the Alexandria database"}, "values": {"filled_shells": {"Ge 4s": {"electrons_per_atom": 1.7, "centre_eV": -8.67, "lower_mark_eV": -10.2, "upper_mark_eV": -4.3}, "Ge 4p": {"electrons_per_atom": 4.2, "centre_eV": -2.62, "lower_mark_eV": -4.7, "upper_mark_eV": -1.0}}, "states_at_the_fermi_level_per_eV_per_atom": 0.26, "mean_states_per_eV_per_atom_in_ranges_from_the_fermi_level": {"−1.5 to 0 eV": 0.29, "−0.3 to 0 eV": 0.18, "0 to 0.3 eV": 0.23, "0 to 1.5 eV": 0.37}, "shares_at_the_fermi_level_percent": {"Ge 4p": 29, "Ca 3d": 14, "Ge 4s": 4, "the rest": 53}, "states_at_the_fermi_level_per_eV_per_atom_of_its_element": {"Ca 3d": 0.22, "Ge 4s": 0.03, "Ge 4p": 0.23}}, "ground_state": {"method": "r²SCAN", "program": "our DFT code", "energy_above_hull_meV_per_atom": 122, "magnetic_order": "none"}, "notes_on_the_results": {"notes": ["Within 1.5 eV of the Fermi level the density of states, per eV and atom and averaged over about 0.1 eV, is highest (0.61) at +1.40 eV. Within 1.5 eV of the Fermi level it is lowest (0.16) at −0.20 eV.", "The rest of the states lies in shells that aren't named, such as most elements' outer s, or in no orbital, as between the atoms. At the Fermi level it is so large that the named shells are a poor description. Most metals' empty p shells aren't projected on, so their neighbours' counts and shares take in part of that weight."]}, "run_times": {"this_property": ["Our DFT code, r²SCAN single point with density of states, 2 runs (12 atoms, 405 k-points, 2,304-point k-mesh for the density of states): 2.0 to 2.8 min each on 16 vCPUs (Intel Xeon).", "Of these, the runs added for the analysis of the shells (methods run: r²SCAN) used 32 vCPU-minutes.", "Of these, the runs added for the analysis of the Fermi level (methods run: r²SCAN) used 44 vCPU-minutes.", "A calculation may also rest on runs that weren't added for it."]}}